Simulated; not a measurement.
{"formula": "Mg2GeO4", "space_group": "Fd-3m", "property": "point defect", "of": {"defect": "Ge vacancy"}, "method": {"name": "r²SCAN supercell at one k-point, searched from several starting structures in PBEsol, corrected for its size, and set against HSE06's band edges", "program": "VASP 6.6.1, with our DFT code for the band edges and the permittivity, and pydefect 0.10.1 for the correction", "known_error": "This sort of defect wasn't checked systematically, but donors' levels deeper than 0.1 eV were 0.4 eV from measured ones on average, and anion vacancies' 0.6 eV; formation energies were 0.5 eV off for Schottky and Frenkel pairs, nearly all in halides, and a like calculation of neutral oxygen vacancies was 0.8 eV off."}, "notes": ["Each charge's spin was chosen at a k-point that splits degenerate levels, and in PBEsol unless another came close there, so a higher one may be the true one. Only the nearest neighbours are listed, so longer bonds may be left out.", "The remaining notes are on the crystal's structure and ground state.", "The measured crystal that matches it was made under high pressure, and may be only metastable at normal pressure.", "The gap in r²SCAN is typically 20 to 30% too narrow, by our tests."], "caution": "Some of these results are doubtful; see the notes after them.", "values": {"stable_charges": null, "transition_levels": null, "formation_energy_with_fermi_level_at_valence_band_top_eV": null, "formation_energy_with_fermi_level_in_mid_gap_eV": null}, "structure": {"origin_choice": 2, "cell": {"a": 8.248}, "sites": [["Mg", "16c", 0, 0, 0], ["Ge", "8b", 0.375, 0.375, 0.375], ["O", "32e", 0.2502, 0.2502, 0.2502]], "relaxed_in": "r²SCAN", "starting_structure": "a measured one from the Crystallography Open Database"}, "ground_state": {"method": "r²SCAN", "program": "our DFT code", "energy_above_hull_meV_per_atom": 0, "magnetic_order": "none"}, "notes_on_the_results": {"notes": ["Charges from +4 to −4 were calculated, in a supercell of 84 atoms whose images lie 10.1 Å apart. There, at one mean-value k-point, away from Γ, VASP relaxed 70 defect structures with PBEsol, and then, with r²SCAN, the best at each charge that the defect held. A relaxation stops, often at its first step in the second functional, once it is predicted to gain under 4 meV more in the first or 8 meV in the second, and that gain is counted. One that runs out of steps may have up to 50 meV left. The size correction (after Kumagai and Oba) uses a static permittivity of 8.0.", "The band edges are HSE06's, by our DFT code, 5.2 eV apart. Aligned by the mean electrostatic potential, HSE06's valence-band top lies 0.84 eV below r²SCAN's, and its conduction-band bottom 0.25 eV above r²SCAN's, whose gap is 4.13 eV with the supercell's settings. Unless it is said below, a deep level stays put while those edges move, so its depth changes by that edge's shift.", "The defect's levels aren't settled, since at a charge of −3 a run didn't finish or didn't settle.", "The study goes on without counting those runs of the defect, so none of the numbers below is settled. As the Fermi level rises through the gap, the defect's charge goes from +3 to +2, then +1, then 0, then −3, then −4. (+3/+2) lies 0.13 eV above the valence-band top and 5.09 eV below the conduction-band bottom. (+2/+1) lies 2.01 eV above the valence-band top and 3.21 eV below the conduction-band bottom. (+1/0) lies 2.26 eV above the valence-band top and 2.96 eV below the conduction-band bottom. (0/−3) isn't settled: at a charge of −1, a further hole may well be held like the one before it, but this method can't show by how much. The charge of 0 may not be stable at all, since the state at a charge of −2 may lie lower. (−3/−4) lies 5.10 eV above the valence-band top and 0.12 eV below the conduction-band bottom: its hole traps itself on a single O (one with 3 Mg neighbours). That comes from the closed shell's own orbital, counted from the band edge, which avoids the self-interaction that spreads such a carrier. This level moves with that edge, so HSE06's shift is no part of its depth.", "At a charge of −4, one Ge atom nearby moves 1.8 Å, to lie between two empty sites, and then has 6 O at 1.98 Å. At a charge of 0, with two unpaired electrons and 86% of the atoms' spin on three O, one O atom nearby moves 1.9 Å, into the empty site, and then has 1 O at 1.38 Å. At a charge of +1, with one unpaired electron and 81% of the atoms' spin on two O, one O atom nearby moves 2.0 Å, into the empty site, and then has 2 O at 1.45 Å. At a charge of +2, one O atom nearby moves 1.7 Å, into the empty site, and then has 2 O at 1.41 to 1.46 Å, while one other O atom moves 1.7 Å towards the site, and 4 atoms have between them formed 3 O–O bonds of 1.41 to 1.46 Å. At a charge of +3, with one unpaired electron and 93% of the atoms' spin on four O, one O atom nearby moves 1.8 Å, into the empty site, and then has 1 O at 1.30 Å, while one other O atom moves 1.8 Å, and 4 atoms have between them formed 2 O–O bonds of 1.30 Å. At a charge of −3 the defect has the trapped hole. 83% of its orbital is on one O. The O's 3 bonds to Mg, of 1.86 to 1.88 Å, lengthen by 0.07 Å.", "Formation energy, not settled: 7.66 eV with the Fermi level in mid-gap (3.25 eV at the valence-band top and 0.83 eV at the conduction-band bottom), under the conditions of growth that favour the defect most, with a chemical potential, counted from the element at 0 K, of −3.88 eV for Ge, in equilibrium with O₂ gas at 1000 K and 1 bar and solid MgO from the Materials Project. Under the conditions that favour it least, it costs 3.88 eV more.", "At a charge of +1 the defect can capture an electron from the conduction-band bottom, which frees 2.96 eV. Its luminescence isn't settled, since its levels aren't, so these numbers are only for information. The atoms then move, by 3.0 amu^½ Å in mass-weighted distance, and give 2.97 eV to phonons, which is more than that, so it gives off no light. Of that relaxation, 0.34 eV is the correction for the cell's size, mostly for the ions' polarisation beyond it. The motion and its forces are only those within the cell. By the forces that set off that motion, the phonons' mean energy is 49 meV, and so the Huang–Rhys factor is 61. The two states' parabolas cross 0.00 eV up, which is the classical barrier to capture without light. Any error in HSE06's gap passes into these energies.", "At a charge of −2 or above, the vacancy's holes can bond the anions around it in many ways. So further starting structures brought those anions together, or moved one towards the empty site. The most promising new structures, if any, were also relaxed in r²SCAN, and count where it finds them clearly lower. A still lower one isn't ruled out. That near the valence-band top, and at so high a charge, (+3/+2) may not lie in the gap at all, given the error of the correction for the cell's size.", "These further numbers aren't settled. States at a charge of −1 and −2 aren't counted, since this method can't put a further, loosely held hole on the same footing as the trapped first one. If they are counted, then by r²SCAN's own states, at +4, +3, +2, +1, 0, −1, −2 and −4, without the trapped one, the metastable (−1/−2) lies 2.45 eV above the valence-band top, (0/−2) lies 2.14 eV below the conduction-band bottom and (−2/−4) lies 1.28 eV below the conduction-band bottom."]}, "run_times": {"this_property": ["Our DFT code, r²SCAN single point (14 atoms, 4×4×4 k-mesh): 5 s on 4 vCPUs (Intel Xeon 6975P-C).", "Our DFT code, HSE06 single point (14 atoms, 4×4×4 k-mesh): 12 s on 16 vCPUs (AMD EPYC).", "Our DFT code, r²SCAN single point with band energies (14 atoms, 5×5×5 k-mesh, bands at 4 k-points): 5 s on 4 vCPUs (AMD EPYC).", "Our DFT code, r²SCAN DFPT Γ-point phonons, permittivity and Born charges with their ground state (14 atoms, 4×4×4 k-mesh, further k-points of its own for the field's response): 25 s on 4 vCPUs (AMD EPYC 9R45).", "pydefect, finite-size charge corrections, 79 runs: 2 to 3 s each on 4 vCPUs, summing to 2.9 min.", "Its runs, timed or not, include those on the perfect crystal, and any on an element, but not those behind its hull of competing phases."]}}